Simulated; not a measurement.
{"formula": "NiPtSb", "space_group": "P2_1/m", "property": "optical response and colour of a metal", "method": {"name": "r²SCAN", "program": "dft", "known_error": "In our tests on 21 metals, its reflectance near 633 nm missed the measured one by 4 percentage points in the median, but by 19 to 28 in copper, TiN and AuAl₂, and in an earlier test by 38 in VN."}, "notes": ["The spectrum is that of independent particles, without local fields or spin–orbit coupling. The free electrons' damping isn't calculated, but taken as 0.1 eV. The transitions between bands are smeared by 0.1 eV, and their lifetimes, which would smooth peaks and dips, are left out.", "A reflectance is a flat surface's at normal incidence, and the colour is that of its mirror reflection in daylight. They and ε are means over polarisations. The film is free-standing and has that mean ε, and the sunlight is AM1.5G. The sphere is far smaller than the wavelength, and a value for a range is a mean over photon energy.", "The lowest plasmon is taken as the first energy at which ε₁ rises through zero with an ε₂ under 2, or under 5 if that zero is sharp. The strongest peak of energy loss can lie far higher. Over 8 eV ε₁ often grazes zero, so the plasmon can be many eV wide, and another zero could have counted. Its energy hasn't been tested against measurement."], "values": {"unscreened_plasma_energy_of_free_electrons_eV": 5.4, "least_unscreened_plasma_energy_over_polarisations_eV": 4.63, "polarisation_of_plasmon_and_onset": "in the direction in which the crystal conducts best", "lowest_plasmon_eV": 16.79, "interband_onset_eV": null, "reflectance_percent": {"450 nm": 47, "550 nm": 49, "633 nm": 53, "650 nm": 53}, "permittivity_at_633_nm": {"ε1": -0.45, "ε2": 19}, "interband_ε2": {"0.5 eV": 27, "0.75 eV": 26, "1 eV": 25, "1.25 eV": 25, "1.5 eV": 22, "2 eV": 18, "3 eV": 14, "5 eV": 9.6}, "plasmonic_quality_−ε1/ε2_at_633_nm": 0.02, "colour_CIELAB": {"L*": 76, "a*": 2, "b*": 3, "C*": 3}, "sunlight_absorbed_by_an_opaque_piece_percent": 43, "daylight_through_a_10_nm_film_percent": 26, "width_of_hyperbolic_range_eV": 0.0, "absorption_of_a_small_sphere_in_water_um2_per_um3": {"400 to 700 nm": 15, "700 to 1350 nm": 5.9}, "mean_interband_ε2_from_800_to_2500_nm": 25}, "structure": {"cell": {"a": 4.138, "b": 3.829, "c": 6.157, "beta": 102.24}, "sites": [["Ni", "2e", 0.2452, 0.25, 0.4926], ["Pt", "2e", 0.815, 0.25, 0.8407], ["Sb", "2e", 0.678, 0.25, 0.2376]], "relaxed_in": "r²SCAN", "starting_structure": "a calculated one from the Alexandria database"}, "ground_state": {"method": "r²SCAN", "program": "dft", "energy_above_hull_meV_per_atom": 83, "magnetic_order": "none"}, "notes_on_the_results": {"notes": ["The free electrons' plasma energy is 5.40 eV (6.3 at 26° from a, 5.2 along b and 4.6 at 39° from c). The plasmon is given for light polarised in the direction in which the crystal conducts best. That polarisation's ε₁ first rises through zero at 1.72 eV, but with an ε₂ of 18 that is too damped to count as a plasmon. The lowest zero that is sharp, or has little loss, is the plasmon at 16.79 eV.", "For light polarised in the direction in which the crystal conducts best, the ε₂ of the transitions between bands is already over 1 at 0.3 eV, the lowest energy that is looked at, so no onset is given. A clear window, in which it stays under 1 just above the plasmon, is looked for only where the plasmon lies under 5 eV.", "At 633 nm, by axis, ε is −2.5 + 18i at 50° from a, −0.19 + 20i along b and 1.3 + 17i at 38° from c. Depending on the polarisation, the reflectance runs from 50 to 55%, a contrast of 5 points.", "The absorption of a small sphere of it in water has no strong, clear peak between 0.5 and 5 eV, but rises to 47 μm² per μm³ by 5 eV. The sphere's plasmon needs ε₁ near −3.5 and a small ε₂.", "From 3.16 eV to 4.90 eV, ε₁ is negative for one polarisation and positive for another, and that is the widest of several such stretches. But to count as hyperbolic it has to be larger in size than ε₂ in both, and no such range is 0.05 eV wide. Within that stretch it comes nearest at 3.72 eV, where ε is −2.4 + 12i at 10° from a and 2.5 + 12i nearly perpendicular to the ab plane."]}, "run_times": {"this_property": ["r²SCAN single point with independent-particle optics (6 atoms, 616 k-points, 308-point k-mesh for the optics, 103 bands, k·p interpolation between the k-points): 1.8 min on 4 vCPUs (AMD EPYC)."]}}